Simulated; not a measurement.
{"material": "amorphous Zr₆₈La₃₂ oxynitride with 29% N", "family": "amorphous high-κ oxides", "design": {"base": "Zr", "second": "La", "second_percent": 32, "third": null, "third_percent": 0, "fourth": null, "fourth_percent": 0, "nitrogen": 29}, "nominal_atomic_percent": {"La": 12.27, "N": 17.88, "O": 43.77, "Zr": 26.08}, "method": "One cell of this glass, which learned potentials quenched from the melt and DFT then relaxed. One cell's values scatter about the glass's. Springs kept the hot anions from pairing. So fast a quench leaves more disorder than a real glass has, and the composition may really crystallise or unmix. VASP then calculated the cells in r²SCAN+rVV10 at one k-point, without spin. A cell counts as relaxed if no force is over 0.15 eV/Å. A learned potential proposes how the ions follow a strain or a field, and directions in which it slides are pinned. That can leave one cell's modulus a fifth too high. The moduli are Voigt's averages, an upper bound. Neighbours are counted within 1.32 times the cation's usual distance to its three nearest anions, and their means are over the cations. The mean bond length averages each kind of bond's median. The formation energy is from the elements' crystals and molecules, whose runs had their own cutoff and k-meshes, with no correction. The electrons' responses are plain r²SCAN's. The spectrum is of independent electrons on a finer mesh, with the empty bands raised by HSE06's shift. Tauc's line is fitted where α is 30,000 to 200,000 per cm, and no gap is given where it ends well below the cells' lowest transitions. The index is at 633 nm, from ε∞ in a finite field, with that spectrum's dispersion.", "check_against_measurements": {"summary": "Against measurements on dense films and bulk glasses of oxides and oxynitrides, this method's mean error, and its root-mean-square error in a change, were: density 1% low and 5% (45 cases); Young's modulus 18% low and 21% (29 cases); index 1% high and 3% (34 cases); dielectric constant κ 3% low and 37% (76 cases); Tauc gap 13% low and 23% (31 cases, and 1 with no value). Over amorphous materials of all sorts, they were 1% high and 2% for 50 bond lengths, and 1% high and 13% for 53 coordination numbers. No formation energy or thermal conductivity was compared.", "properties": {"density": {"bar": "met", "least_change_taken_as_resolved": "12%"}, "Young's modulus": {"bar": "missed, with an error in a change of 21% (23% among films), against a bar of 11% and 64% for predicting no change", "least_change_taken_as_resolved": "26%"}, "refractive index": {"bar": "missed, with an error in a change of 4.1% among films, against a bar of 3.5% and 19% for predicting no change", "least_change_taken_as_resolved": "7%"}, "dielectric constant κ": {"bar": "missed, with an error in a change of 37% (45% among films), against a bar of 15% and 90% for predicting no change", "least_change_taken_as_resolved": "57%"}, "Tauc gap": {"bar": "missed, with an error in a change of 23%, against a bar of 9% and 39% for predicting no change", "least_change_taken_as_resolved": "26%"}, "mean bond length": {"bar": "missed, with an error in a change of 2.7% among films, against a bar of 2% and 22% for predicting no change", "least_change_taken_as_resolved": "4%"}, "mean coordination number": {"bar": "missed, with an error in a change of 13% (15% among films), against a bar of 10% and 69% for predicting no change", "least_change_taken_as_resolved": "17%"}}}, "known_limit": "In the comparison with measurements, five of nine films with much La or Zr had a calculated κ of 1.6 to 1.8 times the measured one, though two of LaLuO₃ had a third too little. So a rise in κ that comes from adding either may not be real.", "atoms_in_the_cell": {"La": 12, "N": 18, "O": 43, "Zr": 26}, "density_g_per_cm3": 5.485, "youngs_modulus_gpa": 107.737, "mean_coordination": 5.842, "mean_bond_length_angstrom": 2.256, "formation_energy_ev_per_atom": -3.034, "bulk_modulus_gpa": 112.538, "shear_modulus_gpa": 40.187, "failures": [], "structure_from_the_learned_potential": {"cubic_cell_side_angstrom": 11.453, "positions_angstrom": {"La": [[3.357, 6.549, 10.987], [3.101, 2.571, 0.439], [9.592, 6.19, 2.967], [9.057, 9.381, 0.337], [1.41, 1.102, 3.721], [8.332, 6.85, 9.239], [6.201, 4.699, 0.929], [8.323, 2.399, 3.49], [0.015, 9.162, 3.611], [1.776, 10.315, 0.064], [6.739, 1.45, 6.871], [2.542, 5.39, 3.514]], "N": [[10.81, 11.363, 10.663], [3.159, 10.636, 4.333], [6.315, 10.748, 1.297], [9.792, 7.898, 7.326], [8.92, 9.785, 4.641], [8.94, 1.615, 5.72], [10.311, 7.951, 10.249], [3.702, 1.488, 2.527], [2.64, 0.828, 10.105], [5.184, 7.092, 1.247], [7.793, 8.471, 2.153], [7.112, 0.337, 9.87], [6.728, 8.092, 7.777], [8.865, 0.155, 1.922], [7.115, 7.022, 5.148], [2.817, 3.228, 4.751], [10.068, 4.947, 8.498], [2.186, 0.835, 6.963]], "O": [[9.468, 4.61, 5.6], [8.999, 1.893, 11.097], [0.401, 10.982, 1.981], [0.026, 11.041, 4.924], [8.841, 9.894, 9.305], [8.888, 2.391, 8.451], [6.529, 3.185, 4.975], [6.369, 0.535, 3.728], [10.096, 2.804, 2.066], [0.756, 4.963, 6.79], [4.257, 6.466, 8.69], [1.241, 5.972, 10.087], [10.27, 5.433, 0.689], [5.165, 1.63, 11.337], [4.734, 1.267, 5.719], [4.483, 6.633, 4.841], [4.467, 4.441, 10.625], [7.296, 5.434, 2.958], [0.16, 2.467, 5.469], [5.598, 5.082, 6.912], [7.084, 8.528, 10.576], [0.281, 2.491, 8.145], [10.69, 7.139, 4.729], [4.882, 9.983, 10.123], [2.174, 4.748, 1.148], [11.319, 3.528, 10.638], [1.172, 9.931, 8.956], [7.742, 4.854, 10.495], [3.743, 9.916, 1.306], [2.661, 3.882, 8.245], [3.953, 8.88, 6.416], [5.482, 9.229, 3.62], [6.992, 2.698, 1.629], [10.629, 8.002, 1.684], [1.998, 7.751, 3.778], [1.0, 2.053, 1.396], [4.848, 4.437, 3.248], [5.216, 11.118, 7.806], [1.75, 8.03, 0.306], [7.832, 10.605, 7.015], [0.235, 4.98, 3.075], [10.553, 11.314, 7.844], [5.216, 2.41, 8.538]], "Zr": [[6.368, 7.454, 2.973], [7.617, 10.436, 3.113], [4.679, 0.65, 9.644], [9.308, 3.707, 10.058], [4.613, 2.522, 4.057], [10.717, 9.262, 8.706], [3.709, 11.14, 6.323], [9.182, 0.521, 9.446], [10.091, 2.992, 6.723], [4.61, 11.131, 2.7], [10.558, 6.092, 6.412], [1.854, 2.912, 6.488], [9.739, 11.233, 5.901], [7.087, 1.021, 0.44], [10.567, 0.96, 1.007], [1.131, 0.552, 8.683], [3.631, 8.629, 4.431], [6.732, 9.913, 8.88], [0.024, 7.007, 0.053], [0.163, 3.985, 1.357], [4.549, 4.309, 8.595], [8.117, 8.53, 6.147], [5.124, 7.196, 7.002], [6.142, 5.174, 4.848], [0.62, 4.491, 8.936], [5.535, 9.105, 0.423]]}}, "structure_relaxed_by_dft": {"cubic_cell_side_angstrom": 11.466, "positions_angstrom": {"La": [[3.347, 6.528, 11.021], [3.12, 2.562, 0.46], [9.617, 6.205, 2.989], [9.056, 9.392, 0.351], [1.401, 1.12, 3.722], [8.321, 6.884, 9.251], [6.248, 4.726, 0.9], [8.301, 2.462, 3.484], [0.073, 9.171, 3.623], [1.717, 10.331, 0.054], [6.748, 1.475, 6.86], [2.524, 5.383, 3.544]], "N": [[10.766, 11.336, 10.703], [3.132, 10.613, 4.324], [6.346, 10.69, 1.302], [9.8, 7.885, 7.362], [8.913, 9.85, 4.693], [8.965, 1.636, 5.684], [10.318, 7.96, 10.274], [3.677, 1.47, 2.551], [2.628, 0.841, 10.14], [5.238, 7.118, 1.201], [7.93, 8.456, 2.264], [7.121, 0.32, 9.893], [6.767, 8.114, 7.776], [8.847, 0.178, 1.931], [7.067, 7.047, 5.173], [2.845, 3.23, 4.77], [10.077, 4.927, 8.436], [2.256, 0.843, 7.028]], "O": [[9.513, 4.619, 5.544], [8.972, 1.893, 11.086], [0.368, 11.004, 1.979], [0.033, 11.056, 4.931], [8.854, 9.887, 9.299], [8.902, 2.372, 8.414], [6.52, 3.208, 4.986], [6.352, 0.552, 3.685], [10.09, 2.82, 2.058], [0.774, 4.959, 6.785], [4.307, 6.475, 8.751], [1.225, 5.961, 10.115], [10.288, 5.459, 0.728], [5.146, 1.545, 11.345], [4.744, 1.239, 5.682], [4.415, 6.593, 4.953], [4.488, 4.42, 10.677], [7.311, 5.44, 2.977], [0.216, 2.457, 5.49], [5.627, 5.089, 6.951], [7.095, 8.565, 10.587], [0.301, 2.491, 8.142], [10.64, 7.203, 4.767], [4.853, 9.992, 10.058], [2.163, 4.75, 1.157], [11.285, 3.557, 10.626], [1.17, 9.949, 8.993], [7.744, 4.861, 10.449], [3.73, 9.974, 1.266], [2.687, 3.916, 8.273], [3.979, 8.892, 6.436], [5.476, 9.202, 3.603], [6.936, 2.691, 1.619], [10.681, 8.029, 1.692], [2.019, 7.737, 3.788], [0.987, 2.062, 1.384], [4.828, 4.452, 3.24], [5.252, 11.139, 7.784], [1.759, 8.044, 0.288], [7.872, 10.691, 7.066], [0.24, 4.962, 3.098], [10.588, 11.317, 7.864], [5.224, 2.411, 8.545]], "Zr": [[6.427, 7.466, 2.94], [7.642, 10.46, 3.149], [4.644, 0.644, 9.614], [9.298, 3.686, 10.006], [4.634, 2.526, 4.039], [10.724, 9.253, 8.728], [3.733, 11.135, 6.32], [9.178, 0.504, 9.434], [10.131, 3.011, 6.689], [4.601, 11.125, 2.707], [10.582, 6.082, 6.427], [1.908, 2.914, 6.52], [9.765, 11.27, 5.923], [7.071, 1.006, 0.441], [10.552, 0.969, 1.021], [1.136, 0.551, 8.688], [3.651, 8.615, 4.45], [6.745, 9.937, 8.863], [0.027, 7.02, 0.066], [0.162, 3.998, 1.36], [4.589, 4.323, 8.635], [8.141, 8.519, 6.143], [5.13, 7.205, 7.036], [6.094, 5.205, 4.861], [0.636, 4.488, 8.938], [5.484, 9.142, 0.356]]}}, "run_times": ["melt and quench on the learned potential PET-MAD-S 1.6 (with VASP's single points, to correct its pressure), 6 runs (99 to 102 atoms): 6,234 to 9,965 s each on 4 vCPUs (AMD EPYC).", "r²SCAN+rVV10 relaxation in VASP, 6 runs (99 to 102 atoms): 505 to 1,057 s each on 16 vCPUs (AMD EPYC, Intel Xeon).", "r²SCAN response to a field in VASP, 4 runs (99 atoms): 2,167 to 4,579 s each on 16 vCPUs (AMD EPYC, Intel Xeon).", "r²SCAN+rVV10 force constants in VASP, 4 runs (99 atoms): 617 to 1,256 s each on 16 vCPUs (AMD EPYC, Intel Xeon).", "r²SCAN+rVV10 elastic constants in VASP, 6 runs (99 to 102 atoms): 1,134 to 2,799 s each on 16 vCPUs (AMD EPYC).", "HSE06 levels in VASP, 4 runs (99 atoms): 393 to 650 s each on 16 vCPUs (AMD EPYC, Intel Xeon).", "r²SCAN optical spectrum in VASP, 4 runs (99 atoms): 1,214 to 1,854 s each on 16 vCPUs (AMD EPYC, Intel Xeon)."]}